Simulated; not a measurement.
{"formula": "Pd3Pt", "space_group": "Pm-3m", "property": "band gap", "method": {"name": "HSE06, without phonons or spin–orbit coupling", "program": "dft", "known_error": "In our tests HSE06 closed several narrow gaps, of up to 0.3 eV, and an optical one of 0.75 eV. A zero can also be false where the real crystal has a lower symmetry."}, "notes": ["The remaining notes are on the crystal's structure and ground state.", "The magnetic orders were compared without spin–orbit coupling, which is strong on Pt, and can change which is lowest."], "caution": "The crystal's structure or ground state is in some doubt; see the notes after the results.", "values": {"band_gap_eV": 0.0}, "structure": {"cell": {"a": 3.916}, "sites": [["Pd", "3c", 0, 0.5, 0.5], ["Pt", "1a", 0, 0, 0]], "relaxed_in": "r²SCAN", "starting_structure": "a calculated one from the Alexandria database"}, "ground_state": {"method": "r²SCAN", "program": "dft", "energy_above_hull_meV_per_atom": 4, "band_gap_eV": 0.0, "band_gap_with_spin_orbit_eV": 0.0, "magnetic_order": "ferromagnetic"}, "notes_on_the_results": {"notes": ["Neither spin has a gap at the Fermi level in HSE06.", "The remaining notes are on the crystal's structure and ground state.", "DFT often gives a metal weak moments that the real one lacks, so this one's may not be real.", "Spin–orbit coupling takes the ground state's largest spin moment from 0.42 to 0.27 μB."]}, "run_times": {"this_property": ["HSE06 single point with band energies (4 atoms, 256 k-points, bands at 8 k-points, spin-polarised): 19 s on 16 vCPUs (AMD EPYC).", "HSE06 single point (4 atoms, 256 k-points, spin-polarised): 11 s on 16 vCPUs (AMD EPYC).", "Together these used 8.0 vCPU-minutes."]}}